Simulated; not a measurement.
{"formula": "Ti5MnIr4", "space_group": "P4/mmm", "property": "orbital make-up of the electronic states", "method": {"name": "r²SCAN, with Löwdin's projections of the states", "program": "our DFT code", "known_error": "In our tests on 61 crystals, our DFT code and VASP agreed within 0.05 eV on a centre and 1 point on a share nine times in ten, but another choice of orbitals often changes a share by 10 to 60% of itself, and typically moves a centre by 0.1 eV, or by 0.3 for an early metal's d and 0.7 for a metal's p."}, "notes": ["Our DFT code projects the states on free atoms' orbitals, made orthogonal by Löwdin's method, and our own script averages over energy, so counts and shares are approximate.", "A shell's centre is the mean energy of the middle 80% of its filled states, over all its element's atoms, and its marks are the means around their 10% and 90% points. Its count includes its share of the bonds, so a formally empty shell has one too.", "Energies are from the Fermi level, and states are counted down to −12 eV, or −17 for Ti 3d. A shell may have gaps between its marks, so its centre is a mean and needn't be a level. Weight in a distant band can pull a mark far out, and the centre too.", "Densities of states are of both spins, and are converged to about 5%, except beside narrow peaks and in dips. Those at the Fermi level are averaged over about 0.1 eV, so beside a steep edge they take in its tail.", "The rest of the states lies in shells that aren't named, such as most elements' outer s, or in no orbital, as between the atoms. Most metals' empty p shells aren't projected on, so their neighbours' counts and shares take in part of that weight.", "These states are calculated without spin–orbit coupling, which would split Ir 5d."], "structure": {"cell": {"a": 2.971, "c": 16.401}, "sites": [["Ti", "1a", 0, 0, 0], ["Ti", "2g", 0, 0, 0.2093], ["Ti", "2g", 0, 0, 0.4128], ["Mn", "1d", 0.5, 0.5, 0.5], ["Ir", "2h", 0.5, 0.5, 0.1102], ["Ir", "2h", 0.5, 0.5, 0.3112]], "relaxed_in": "r²SCAN", "starting_structure": "a calculated one from the Alexandria database"}, "values": {"filled_shells": {"Ti 3d": {"electrons_per_atom": 2.8, "centre_eV": -2.83, "lower_mark_eV": -5.3, "upper_mark_eV": -0.6}, "Mn 3d": {"electrons_per_atom": 6.0, "centre_eV": -1.76, "lower_mark_eV": -3.2, "upper_mark_eV": -0.8}, "Ir 5d": {"electrons_per_atom": 8.0, "centre_eV": -3.81, "lower_mark_eV": -5.5, "upper_mark_eV": -2.0}}, "states_at_the_fermi_level_per_eV_per_atom": 0.49, "mean_states_per_eV_per_atom_in_ranges_from_the_fermi_level": {"−1.5 to 0 eV": 0.6, "−0.3 to 0 eV": 0.47, "0 to 0.3 eV": 0.65, "0 to 1.5 eV": 1.31}, "shares_at_the_fermi_level_percent": {"Ti 3d": 69, "Ir 5d": 16, "Mn 3d": 3, "the rest": 12}, "states_at_the_fermi_level_per_eV_per_atom_of_its_element": {"Ti 3d": 0.68, "Mn 3d": 0.14, "Ir 5d": 0.2}}, "ground_state": {"method": "r²SCAN", "program": "our DFT code", "energy_above_hull_meV_per_atom": 36, "magnetic_order": "none"}, "notes_on_the_results": {"notes": ["Within 1.5 eV of the Fermi level the density of states, per eV and atom and averaged over about 0.1 eV, is highest (2.16) at the upper end of that range. Within 1.5 eV of the Fermi level it is lowest (0.41) at −0.10 eV."]}, "run_times": {"this_property": ["Our DFT code, r²SCAN single point with density of states (10 atoms, 432 k-points, 1,936-point k-mesh for the density of states): 22 s on 16 vCPUs (AMD EPYC)."]}}